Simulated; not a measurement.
{"formula": "Tl2HgSiS4", "space_group": "I-42m", "property": "refractive index and optical absorption", "method": {"name": "r²SCAN+rVV10 by independent particles, moved to HSE06's gap, without excitons, local fields, phonons or spin–orbit coupling", "program": "dft", "known_error": "In our tests on 54 crystals with direct gaps over 1.2 eV, it missed the refractive index measured below the gap by 3% on average, while Abbe numbers were about a quarter too high, and absorption near the edge was often only half the measured."}, "notes": ["If p, d or f levels of Tl and Hg form a band edge, spin–orbit coupling mixes them, which can brighten a weak or forbidden transition, though not one that parity forbids.", "The onsets share the error of HSE06's gap. In our tests on 56 compounds of Tl, Pb or Bi, HSE06 without spin–orbit coupling missed the measured gap by 0.5 eV on average, and was usually too wide.", "Coordinates of k are in the reciprocal axes of the conventional cell.", "The remaining notes are on the crystal's structure and ground state.", "The gap in r²SCAN+rVV10 is typically 20 to 30% too narrow, by our tests.", "With spin–orbit coupling a gap in r²SCAN+rVV10 is usually too narrow, so it needn't be nearer the real one than the gap without."], "caution": "Some of these results are doubtful; see the notes after them.", "structure": {"cell": {"a": 7.706, "c": 6.526}, "sites": [["Tl", "4c", 0, 0.5, 0], ["Hg", "2a", 0, 0, 0], ["Si", "2b", 0, 0, 0.5], ["S", "8i", 0.1566, 0.1566, 0.2997]], "relaxed_in": "r²SCAN+rVV10", "starting_structure": "a calculated one, made by putting other elements into a structure from the Materials Project or the Crystallography Open Database and relaxing it with the learned potential PET-OMat"}, "values": {"refractive_index_at_long_wavelengths": 2.73, "electronic_permittivity": 7.46, "refractive_index_at_589_nm": 3.08, "refractive_index_at_589_nm_by_polarisation": {"across c": 3.01, "along c": 3.22}, "birefringence_at_long_wavelengths": 0.214, "birefringence_at_589_nm": 0.213, "abbe_number": null, "onset_of_direct_absorption_at_1_per_μm_eV": 2.44, "onset_above_band_gap_eV": 0.74, "onset_of_direct_absorption_at_10_per_μm_eV": 2.62, "direct_absorption_at_589_nm_per_μm": 0.049, "efficiency_of_an_ideal_solar_cell_0.5_μm_thick_by_direct_absorption_percent": 9.9}, "ground_state": {"method": "r²SCAN+rVV10", "program": "dft", "energy_above_hull_meV_per_atom": 23, "magnetic_order": "none"}, "notes_on_the_results": {"notes": ["Every transition is moved up by 0.29 eV, which makes the least direct gap 1.72 eV, as in HSE06. That is also its band gap, to within 0.02 eV.", "The transition across r²SCAN+rVV10's least direct gap, at the zone-boundary point k = (1, 0, 0), is forbidden or nearly so: its Kane energy 2|p|²/m is under 0.01 eV. The first transition at that point whose mean Kane energy is 1 eV or more lies 0.72 eV higher.", "Direct absorption that is under 1 per μm, but can still matter in a thick piece, begins at the least direct gap of 1.72 eV.", "The polarisations' onsets lie close together: their spread, from where one reaches 1 per μm to where all do, is 0.02 eV.", "Up to 9 eV, the mean ε₂, smoothed by 0.1 eV, has peaks of 6.7 at 3.1 eV, 10 at 4.9 eV and 10 at 5.9 eV.", "Light of 589 nm lies above the direct gap, so the index there is the real part of a complex one, which we haven't tested and which can change fast with the wavelength. The mean index rises by 0.5703 from 656 to 486 nm, for an Abbe number of 3.6, which doesn't count, since the crystal absorbs at or near those wavelengths.", "Sunlight (AM1.5G) offers 22.4 mA/cm² above the band gap of 1.70 eV, of which a film 500 nm thick on a mirror, with no reflection at its front, absorbs 7.8. With only the radiative loss of a perfect absorber with that gap, a film's efficiency would be 9.9%.", "Spin–orbit coupling, which is left out, narrows the least direct gap by 0.23 eV, and may move the onsets by as much. The absorption at 589 nm could then be much stronger."]}, "run_times": {"this_property": ["HSE06 single point with band energies (8 atoms, 5×5×5 k-mesh, bands at 6 k-points): 13 s on 16 vCPUs (AMD EPYC).", "r²SCAN+rVV10 single point with independent-particle optics (8 atoms, 5×5×5 k-mesh, 74 bands, k·p interpolation between the k-points): 21 s on 4 vCPUs (AMD EPYC).", "r²SCAN+rVV10 single point with independent-particle optics (8 atoms, 5×5×5 k-mesh, 1 k-point for the optics, 13 empty bands): 11 s on 4 vCPUs (AMD EPYC).", "Together these used 5.6 vCPU-minutes."]}}